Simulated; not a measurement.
{"formula": "CuAuSn", "space_group": "I4/mmm", "property": "Raman spectrum", "method": {"name": "harmonic modes at Γ, from force constants by perturbation theory in r²SCAN", "program": "The DFT code, with our own scripts for the modes and their symmetries", "known_error": "In our tests on 8 metals, half of 23 measured Raman lines were met within 2.1%, but three were 13 to 15% off."}, "notes": ["The lines' areas aren't calculated.", "The k-points can move a metal's low modes far: in our tests a denser mesh raised one by half in one metal, and made a large imaginary one real in another.", "The values leave out spin–orbit coupling."], "caution": "Some of these results are doubtful; see the notes after them.", "structure": {"cell": {"a": 4.109, "c": 12.839}, "sites": [["Cu", "4c", 0, 0.5, 0], ["Au", "4e", 0, 0, 0.1312], ["Sn", "4e", 0, 0, 0.3451]], "relaxed_in": "r²SCAN", "starting_structure": "a calculated one from the Materials Project"}, "values": {"lines_allowed_by_symmetry": 4, "strongest_line_cm-1": null, "strongest_line_percent_of_area": null, "strongest_line_efficiency_1e-9_per_cm_per_sr": null, "total_efficiency_1e-9_per_cm_per_sr": null, "lines": [{"frequency_cm-1": 56, "symmetry": "Eg", "kinetic_energy_and_motion": "Au 68%, Sn 32%"}, {"frequency_cm-1": 81, "symmetry": "A1g", "kinetic_energy_and_motion": "Au 67%, Sn 33%"}, {"frequency_cm-1": 116, "symmetry": "Eg", "kinetic_energy_and_motion": "Sn 68%, Au 32%"}, {"frequency_cm-1": 149, "symmetry": "A1g", "kinetic_energy_and_motion": "Sn 67%, Au 33%"}], "optical_modes_by_where_symmetry_allows_them": {"Raman": "2A1g + 2Eg", "infrared": "2A2u + 3Eu", "neither Raman nor infrared": "B2u"}}, "ground_state": {"method": "r²SCAN", "program": "dft", "energy_above_hull_meV_per_atom": 24, "magnetic_order": "none"}, "notes_on_the_results": {"notes": ["In r²SCAN the crystal has no gap, so any laser would be in resonance.", "A separate calculation of its harmonic spectrum, by frozen waves, found no imaginary mode at its own wavevectors."]}, "run_times": {"this_property": ["r²SCAN DFPT Γ-point phonons with their ground state (6 atoms, 800 k-points): 6.4 min on 16 vCPUs (AMD EPYC)."]}}